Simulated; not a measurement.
{"formula": "Ti5Si4", "space_group": "P4_12_12", "property": "lattice thermal conductivity", "of": {"temperature_K": 300}, "method": {"name": "the phonons' Boltzmann equation with three-phonon, four-phonon and isotope scattering but none by electrons, and wave-like tunnelling between branches, on forces from r²SCAN", "program": "The DFT code, phono3py 4.13 and FourPhonon 1.3, with our own scripts for the force constants", "known_error": "In our test on six metals, against the lattice's part in published calculations that have the electrons' scattering, three came within 15% and three were about 2 to 4 times too high, and four carbides and nitrides that we checked for their high values were 4 to 9 times too high."}, "notes": ["The conductivity is a mean over directions, for the perfect lattice as it is at 0 K, whether or not that survives to this temperature.", "The force constants were fitted to the forces in 40 randomly displaced supercells, without the long-range forces of Born charges, which need a gap.", "In r²SCAN the crystal has no gap, or one of under 0.1 eV. Heat that electrons carry, which is most of a good metal's, is left out, and so is their scattering of phonons. In our test, InAs, InSb and black phosphorus, whose calculated gaps are under 0.1 eV, came within 13% of their measured conductivities. Cu, TiC and θ-TaN came within 15% of the lattice's part in published calculations that have that scattering, but W was 4 times as high. Al was about 2 to 3.5 times as high as published even without it. TiN, HfN, TaC and NbC, which were checked for their high values, were 4 to 9 times as high as published lattice parts.", "The strongest bonds set the cubic forces' share, which says little of a loosely held atom.", "The carriers' medians are weighted by the heat that each mode carries, and that of the free path needn't be the product of the other two. These medians follow whichever modes still carry the heat, so more scattering can raise them.", "Branches are counted from the lowest at each wavevector.", "The phonons' mesh has 147 wavevectors, and a listed mode's share of the heat is that of all its equivalent wavevectors together. The modes nearest Γ also stand for the longer waves that the mesh misses, so their shares, and those of the lowest frequencies, depend on the mesh.", "Tunnelling between branches is in the conductivity, and is left out of the shares of the heat and of the medians. Tunnelling isn't calculated again for any figure in grains, with one isotope or without four-phonon scattering.", "The grains' walls are taken to scatter every phonon.", "The heat capacity and the diffusivity too are the vibrations' alone.", "The supercells' electrons are smeared by 0.2 eV, which weakens any anomaly that comes from the Fermi surface.", "Wavevectors q are in the reciprocal axes of the conventional cell."], "structure": {"cell": {"a": 6.684, "c": 12.157}, "sites": [["Ti", "4a", 0.1713, 0.1713, 0], ["Ti", "8b", 0.0028, 0.3458, 0.2178], ["Ti", "8b", 0.0041, 0.8507, 0.1219], ["Si", "8b", 0.0453, 0.3007, 0.8131], ["Si", "8b", 0.1427, 0.7946, 0.9227]], "relaxed_in": "r²SCAN", "starting_structure": "a calculated one from the Materials Project"}, "values": {"conductivity_W_per_m_K": 9.0, "conductivity_by_axis_W_per_m_K": {"a": 9.8, "b": 9.8, "c": 7.4}, "isotopically_pure_conductivity_W_per_m_K": 9.2, "conductivity_in_100_nm_grains_W_per_m_K": 5.5, "lattice_thermal_diffusivity_mm2_per_s": 3.8, "isochoric_heat_capacity_MJ_per_m3_K": 2.34, "heat_carriers": {"median_free_path_nm": 54, "median_speed_km_per_s": 4.5, "median_lifetime_ps": 12, "percent_of_heat_capacity_that_carries_half_the_heat": 0.83}, "frequency_below_which_heat_is_carried_cm-1": {"50%": 90, "90%": 153}, "percent_of_heat_by_frequency_cm-1": {"0 to 50": 11, "50 to 75": 21, "75 to 100": 21, "100 to 125": 23, "125 to 150": 12, "150 to 175": 2, "175 to 200": 1, "200 to 225": 2, "over 225": 5}, "percent_of_heat_by_branch": {"1": 23, "2": 22, "3": 23, "4": 7, "5": 11, "6": 1, "7 to 108": 13}, "modes_that_carry_the_most_heat": [{"branch": 3, "at": "q = (1/7, 0, 0)", "equivalent_wavevectors": 4, "frequency_cm-1": 58, "speed_km_per_s": 7.9, "lifetime_ps": 33, "percent_of_heat": 7.9}, {"branch": 5, "at": "q = (1/7, 1/7, 1/3)", "equivalent_wavevectors": 8, "frequency_cm-1": 105, "speed_km_per_s": 6.8, "lifetime_ps": 12, "percent_of_heat": 4.0}, {"branch": 2, "at": "q = (1/7, 0, 1/3)", "equivalent_wavevectors": 8, "frequency_cm-1": 58, "speed_km_per_s": 4.8, "lifetime_ps": 18, "percent_of_heat": 3.4}, {"branch": 3, "at": "q = (1/7, 1/7, 0)", "equivalent_wavevectors": 4, "frequency_cm-1": 82, "speed_km_per_s": 7.5, "lifetime_ps": 16, "percent_of_heat": 3.0}, {"branch": 1, "at": "q = (1/7, 0, 1/3)", "equivalent_wavevectors": 8, "frequency_cm-1": 55, "speed_km_per_s": 4.7, "lifetime_ps": 15, "percent_of_heat": 2.8}, {"branch": 1, "at": "q = (1/7, 0, 0)", "equivalent_wavevectors": 4, "frequency_cm-1": 33, "speed_km_per_s": 4.6, "lifetime_ps": 33, "percent_of_heat": 2.7}, {"branch": 1, "at": "q = (2/7, 1/7, 1/3)", "equivalent_wavevectors": 16, "frequency_cm-1": 86, "speed_km_per_s": 4.2, "lifetime_ps": 13, "percent_of_heat": 2.6}, {"branch": 5, "at": "q = (2/7, 1/7, 1/3)", "equivalent_wavevectors": 16, "frequency_cm-1": 134, "speed_km_per_s": 5.0, "lifetime_ps": 8.8, "percent_of_heat": 2.5}], "heat_capacity_weighted_anharmonic_linewidth_percent_of_frequency": 0.48, "cubic_forces_at_classical_thermal_displacements_percent_of_harmonic": 13, "four_phonon_percent_of_heat_carrying_phonons_scattering": 2, "tunnelling_percent_of_conductivity": 4}, "ground_state": {"method": "r²SCAN", "program": "dft", "energy_above_hull_meV_per_atom": 0, "magnetic_order": "none"}, "notes_on_the_results": {"notes": ["The conductivity would be 2% higher without four-phonon scattering, and unchanged in the relaxation-time approximation.", "Our own correction for the longest sound waves, which phono3py's mesh samples poorly, gives 15% of the conductivity.", "A separate calculation of its harmonic spectrum, by frozen waves, found no imaginary mode at its own wavevectors."]}, "run_times": {"this_property": ["Drawing of randomly displaced supercells: 3 s on 4 vCPUs (AMD EPYC).", "r²SCAN single point, 44 runs: from 49 s (108 atoms, 12 k-points) to 3.1 min (180 atoms, 15 k-points) on 16 vCPUs (AMD EPYC), summing to 83 min.", "phono3py and FourPhonon, phonon Boltzmann transport with three-phonon scattering and randomly sampled four-phonon processes, after a fit of force constants to given forces (36 atoms, 147 three-phonon q-points): 5.9 min on 16 vCPUs (Intel Xeon).", "Together these used 24 vCPU-hours."]}}